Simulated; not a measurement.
{"formula": "Li7Mn5O12", "space_group": "P-1", "property": "band gap", "method": {"name": "HSE06, without phonons or spin–orbit coupling", "program": "dft", "known_error": "In our tests on 44 magnetic insulators of 3d metals, HSE06 missed the measured gap, mostly an edge of absorption, by 0.7 eV on average, and was usually too wide."}, "notes": ["Whether the gap is direct is judged in the zone of the magnetic cell, which is twice as large as the crystal's primitive cell and folds its bands.", "Excitations within a partly filled d shell can absorb light far below this gap.", "The remaining notes are on the crystal's structure and ground state.", "r²SCAN+U can choose the wrong magnetic order, or give one to a crystal that really has none."], "structure": {"cell": {"a": 4.954, "b": 4.97, "c": 9.758, "alpha": 86.93, "beta": 78.64, "gamma": 62.46}, "sites": [["Li", "1a", 0, 0, 0], ["Li", "2i", 0.0862, 0.3229, 0.7533], ["Li", "2i", 0.2409, 0.0029, 0.2468], ["Li", "2i", 0.4182, 0.6639, 0.7575], ["Mn", "1f", 0.5, 0, 0.5], ["Mn", "2i", 0.1669, 0.6661, 0.501], ["Mn", "2i", 0.3319, 0.3322, 0.0001], ["O", "2i", 0.0519, 0.628, 0.8908], ["O", "2i", 0.1555, 0.9712, 0.6212], ["O", "2i", 0.177, 0.3622, 0.3816], ["O", "2i", 0.3166, 0.6452, 0.1115], ["O", "2i", 0.4076, 0.9859, 0.8914], ["O", "2i", 0.4904, 0.3034, 0.618]], "relaxed_in": "r²SCAN+U (U = 1.7 eV on Mn)", "starting_structure": "a calculated one from the Materials Project"}, "values": {"band_gap_eV": 2.85, "gap_type": "indirect", "least_direct_gap_eV": 2.89, "sizes_of_the_largest_moments_within_atomic_spheres_μB": {"Mn": 3.29}}, "ground_state": {"method": "r²SCAN+U", "program": "dft", "energy_above_hull_meV_per_atom": 23, "band_gap_eV": 1.59, "magnetic_order": "antiferromagnetic"}, "run_times": {"this_property": ["HSE06 single point with band energies (48 atoms, 24 k-points, bands at 6 k-points, spin-polarised): 59 s on 32 vCPUs (AMD EPYC)."]}}